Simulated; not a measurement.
{"series": "recombinative desorption, as the reaction changes (crystal: Si; face: (001)-2×1 with rebonded SB steps; cover of the other sites: none; site: two neighbouring rebonded atoms at a step's foot; site's atoms: Si and Ge)", "what_changes": "the reaction", "about": "These values are gathered from the members' own records, and the series may have further members that aren't given here. A pair of members is compared in the methods that have both. The methods disagree on it if two put it in opposite orders, each by more than any stated margin, and it's otherwise too close to tell if one is within that margin. Signs are counted likewise. A percentage is null where the mean size is within the margin. Agreement between methods doesn't show that they're right.", "quantities": [{"quantity": "the barrier from the lowest earlier minimum on the surface to the saddle, in eV", "methods_and_checks": ["Plane-wave PAW DFT on slabs in the DFT code, with no zero-point terms. A learned potential proposed the structures, r²SCAN+rVV10 converged them, and any other method is a single point on those. This sort of step missed our check against measurements. Against 6 measured barriers to the desorption of H₂ from Si, Ge and diamond, and of HCl and HBr from Ge, with zero-point terms added and the lowest of our mechanisms for each, r²SCAN+rVV10 was off by 0.33 eV on average (15% of their mean size), and too high in 4. On the same structures the error was 0.34 eV (15%) in HSE06-D3(BJ), 0.43 eV (19%) in rev-vdW-DF2, 0.49 eV (21%) in RPBE. Of 8 differences over 0.3 eV between those cases, r²SCAN+rVV10 had the right sign in 8, and was off by 0.63 eV (39%) on average. Most of the references rest on desorption peaks with an assumed prefactor, and are uncertain by about 15%. The largest misses, on diamond, are each for one mechanism. RPBE has no dispersion term, so can put a state that dispersion binds, as it does a large adsorbed molecule, far too high. The methods' agreement is therefore also counted without it."], "members": [{"member": "Br* + H* → HBr(g), at two neighbouring rebonded atoms at a step's foot (Si–Br and Ge–H)", "note": "The path rises with no saddle."}, {"member": "CH₃* + H* → CH₄(g), at two neighbouring rebonded atoms at a step's foot (Si–CH₃ and Ge–H)", "note": "Its own record lists a doubt.", "r²SCAN+rVV10": 2.58, "HSE06-D3(BJ)": 2.64, "rev-vdW-DF2": 2.48, "RPBE": 2.53}, {"member": "Cl* + H* → HCl(g), at two neighbouring rebonded atoms at a step's foot (Si–Cl and Ge–H)", "note": "The path rises with no saddle."}, {"member": "H* + H* → H₂(g), at two neighbouring rebonded atoms at a step's foot (Si–H and Ge–H)", "note": "Its own record lists a doubt.", "r²SCAN+rVV10": 1.85, "HSE06-D3(BJ)": 1.83, "rev-vdW-DF2": 1.58, "RPBE": 1.62}], "agreement": {"margin": 0.03, "all methods but RPBE": {"on_each_member's_sign": {"agree": 2, "disagree": 0}, "on_each_pair's_order": {"agree": 1, "disagree": 0}}, "all methods": {"on_each_member's_sign": {"agree": 2, "disagree": 0}, "on_each_pair's_order": {"agree": 1, "disagree": 0}}, "HSE06-D3(BJ) against r²SCAN+rVV10": {"on_each_member's_sign": {"agree": 2, "disagree": 0}, "on_each_pair's_order": {"agree": 1, "disagree": 0}, "mean_difference": 0.02, "mean_absolute_difference_as_percent_of_the_mean_size": 1.8, "mean_absolute_difference_in_changes_between_members_as_percent_of_their_mean_size": 11.0}, "rev-vdW-DF2 against r²SCAN+rVV10": {"on_each_member's_sign": {"agree": 2, "disagree": 0}, "on_each_pair's_order": {"agree": 1, "disagree": 0}, "mean_difference": -0.185, "mean_absolute_difference_as_percent_of_the_mean_size": 8.4, "mean_absolute_difference_in_changes_between_members_as_percent_of_their_mean_size": 23.3}, "RPBE against r²SCAN+rVV10": {"on_each_member's_sign": {"agree": 2, "disagree": 0}, "on_each_pair's_order": {"agree": 1, "disagree": 0}, "mean_difference": -0.14, "mean_absolute_difference_as_percent_of_the_mean_size": 6.3, "mean_absolute_difference_in_changes_between_members_as_percent_of_their_mean_size": 24.7}}}, {"quantity": "the largest rise on the whole way from the reactants to the products, any desorption included, in eV", "methods_and_checks": ["Plane-wave PAW DFT on slabs in the DFT code, with no zero-point terms. A learned potential proposed the structures, r²SCAN+rVV10 converged them, and any other method is a single point on those. This sort of step missed our check against measurements. Against 6 measured barriers to the desorption of H₂ from Si, Ge and diamond, and of HCl and HBr from Ge, with zero-point terms added and the lowest of our mechanisms for each, r²SCAN+rVV10 was off by 0.33 eV on average (15% of their mean size), and too high in 4. On the same structures the error was 0.34 eV (15%) in HSE06-D3(BJ), 0.43 eV (19%) in rev-vdW-DF2, 0.49 eV (21%) in RPBE. Of 8 differences over 0.3 eV between those cases, r²SCAN+rVV10 had the right sign in 8, and was off by 0.63 eV (39%) on average. Most of the references rest on desorption peaks with an assumed prefactor, and are uncertain by about 15%. The largest misses, on diamond, are each for one mechanism. RPBE has no dispersion term, so can put a state that dispersion binds, as it does a large adsorbed molecule, far too high. The methods' agreement is therefore also counted without it."], "members": [{"member": "Br* + H* → HBr(g), at two neighbouring rebonded atoms at a step's foot (Si–Br and Ge–H)", "note": "No saddle was found. Its own record lists a doubt.", "r²SCAN+rVV10": 2.68, "HSE06-D3(BJ)": 2.68, "rev-vdW-DF2": 2.33, "RPBE": 1.98}, {"member": "CH₃* + H* → CH₄(g), at two neighbouring rebonded atoms at a step's foot (Si–CH₃ and Ge–H)", "note": "Its own record lists a doubt.", "r²SCAN+rVV10": 2.58, "HSE06-D3(BJ)": 2.64, "rev-vdW-DF2": 2.48, "RPBE": 2.53}, {"member": "Cl* + H* → HCl(g), at two neighbouring rebonded atoms at a step's foot (Si–Cl and Ge–H)", "note": "No saddle was found. Its own record lists a doubt.", "r²SCAN+rVV10": 2.62, "HSE06-D3(BJ)": 2.57, "rev-vdW-DF2": 2.27, "RPBE": 1.94}, {"member": "H* + H* → H₂(g), at two neighbouring rebonded atoms at a step's foot (Si–H and Ge–H)", "note": "Its own record lists a doubt.", "r²SCAN+rVV10": 1.85, "HSE06-D3(BJ)": 1.83, "rev-vdW-DF2": 1.58, "RPBE": 1.62}], "agreement": {"margin": 0.03, "all methods but RPBE": {"on_each_member's_sign": {"agree": 4, "disagree": 0}, "on_each_pair's_order": {"agree": 4, "disagree": 2}}, "all methods": {"on_each_member's_sign": {"agree": 4, "disagree": 0}, "on_each_pair's_order": {"agree": 4, "disagree": 2}}, "HSE06-D3(BJ) against r²SCAN+rVV10": {"on_each_member's_sign": {"agree": 4, "disagree": 0}, "on_each_pair's_order": {"agree": 5, "disagree": 1}, "mean_difference": -0.0025, "mean_absolute_difference_as_percent_of_the_mean_size": 1.3, "mean_absolute_difference_in_changes_between_members_as_percent_of_their_mean_size": 13.8}, "rev-vdW-DF2 against r²SCAN+rVV10": {"on_each_member's_sign": {"agree": 4, "disagree": 0}, "on_each_pair's_order": {"agree": 4, "disagree": 2}, "mean_difference": -0.268, "mean_absolute_difference_as_percent_of_the_mean_size": 11.0, "mean_absolute_difference_in_changes_between_members_as_percent_of_their_mean_size": 32.8}, "RPBE against r²SCAN+rVV10": {"on_each_member's_sign": {"agree": 4, "disagree": 0}, "on_each_pair's_order": {"agree": 4, "disagree": 2}, "mean_difference": -0.415, "mean_absolute_difference_as_percent_of_the_mean_size": 17.1, "mean_absolute_difference_in_changes_between_members_as_percent_of_their_mean_size": 94.9}}}, {"quantity": "the reaction energy, in eV", "methods_and_checks": ["Plane-wave PAW DFT on slabs in the DFT code, with no zero-point terms. A learned potential proposed the structures, r²SCAN+rVV10 converged them, and any other method is a single point on those. This sort of step missed our check against measurements. Against 6 measured barriers to the desorption of H₂ from Si, Ge and diamond, and of HCl and HBr from Ge, with zero-point terms added and the lowest of our mechanisms for each, r²SCAN+rVV10 was off by 0.33 eV on average (15% of their mean size), and too high in 4. On the same structures the error was 0.34 eV (15%) in HSE06-D3(BJ), 0.43 eV (19%) in rev-vdW-DF2, 0.49 eV (21%) in RPBE. Of 8 differences over 0.3 eV between those cases, r²SCAN+rVV10 had the right sign in 8, and was off by 0.63 eV (39%) on average. Most of the references rest on desorption peaks with an assumed prefactor, and are uncertain by about 15%. The largest misses, on diamond, are each for one mechanism. RPBE has no dispersion term, so can put a state that dispersion binds, as it does a large adsorbed molecule, far too high. The methods' agreement is therefore also counted without it."], "members": [{"member": "Br* + H* → HBr(g), at two neighbouring rebonded atoms at a step's foot (Si–Br and Ge–H)", "note": "Its own record lists a doubt.", "r²SCAN+rVV10": 2.68, "HSE06-D3(BJ)": 2.68, "rev-vdW-DF2": 2.33, "RPBE": 1.98}, {"member": "CH₃* + H* → CH₄(g), at two neighbouring rebonded atoms at a step's foot (Si–CH₃ and Ge–H)", "note": "Other bonds changed too, so its value isn't this step's."}, {"member": "Cl* + H* → HCl(g), at two neighbouring rebonded atoms at a step's foot (Si–Cl and Ge–H)", "note": "Its own record lists a doubt.", "r²SCAN+rVV10": 2.62, "HSE06-D3(BJ)": 2.57, "rev-vdW-DF2": 2.27, "RPBE": 1.94}, {"member": "H* + H* → H₂(g), at two neighbouring rebonded atoms at a step's foot (Si–H and Ge–H)", "note": "Its own record lists a doubt.", "r²SCAN+rVV10": 1.78, "HSE06-D3(BJ)": 1.76, "rev-vdW-DF2": 1.43, "RPBE": 1.29}], "agreement": {"margin": 0.03, "all methods but RPBE": {"on_each_member's_sign": {"agree": 3, "disagree": 0}, "on_each_pair's_order": {"agree": 3, "disagree": 0}}, "all methods": {"on_each_member's_sign": {"agree": 3, "disagree": 0}, "on_each_pair's_order": {"agree": 3, "disagree": 0}}, "HSE06-D3(BJ) against r²SCAN+rVV10": {"on_each_member's_sign": {"agree": 3, "disagree": 0}, "on_each_pair's_order": {"agree": 3, "disagree": 0}, "mean_difference": -0.0233, "mean_absolute_difference_as_percent_of_the_mean_size": 1.0, "mean_absolute_difference_in_changes_between_members_as_percent_of_their_mean_size": 5.6}, "rev-vdW-DF2 against r²SCAN+rVV10": {"on_each_member's_sign": {"agree": 3, "disagree": 0}, "on_each_pair's_order": {"agree": 3, "disagree": 0}, "mean_difference": -0.35, "mean_absolute_difference_as_percent_of_the_mean_size": 14.8, "mean_absolute_difference_in_changes_between_members_as_percent_of_their_mean_size": 0.0}, "RPBE against r²SCAN+rVV10": {"on_each_member's_sign": {"agree": 3, "disagree": 0}, "on_each_pair's_order": {"agree": 3, "disagree": 0}, "mean_difference": -0.623, "mean_absolute_difference_as_percent_of_the_mean_size": 26.4, "mean_absolute_difference_in_changes_between_members_as_percent_of_their_mean_size": 23.3}}}]}